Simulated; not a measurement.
{"formula": "BaHfS3", "space_group": "C2/m", "property": "effective masses", "method": {"name": "r²SCAN+rVV10 without spin–orbit coupling or phonons, as the bare bands' conductivity masses, averaged over each edge's carriers at 300 K", "program": "The DFT code and BoltzTraP2 26.3.1"}, "notes": ["A carrier's mass is the harmonic mean over directions.", "The distance to the next band is the least at one k-point, among the states within 0.1 eV of the edge.", "Coordinates of k are in the reciprocal axes of the conventional cell."], "caution": "Some of these results are doubtful; see the notes after them.", "values": {"electron_mass_mₑ": 0.34, "electron_masses_by_direction_mₑ": {"at 7° from the normal to the ab plane": 0.22, "along b": 0.36, "at 7° from a": 0.68}, "electron_density_of_states_mass_mₑ": 0.34, "effective_density_of_conduction_states_at_300_K_per_cm3": 4.9e+18, "conduction_bottom_at": "Γ", "distance_to_the_next_conduction_band_eV": 1.6, "hole_mass_mₑ": 0.74, "hole_masses_by_direction_mₑ": {"along b": 0.31, "at 13° from a": 1.5, "at 13° from the normal to the ab plane": 5.6}, "hole_density_of_states_mass_mₑ": 2.2, "effective_density_of_valence_states_at_300_K_per_cm3": 8e+19, "valence_top_at": "near k = (0, 0, 0.21)", "distance_to_the_next_valence_band_eV": 0.01}, "structure": {"cell": {"a": 11.922, "b": 6.859, "c": 6.261, "beta": 100.09}, "sites": [["Ba", "4i", 0.3351, 0, 0.2646], ["Hf", "2a", 0, 0, 0], ["Hf", "2c", 0, 0, 0.5], ["S", "4i", 0.1699, 0, 0.8082], ["S", "8j", 0.0859, 0.2513, 0.2802]], "relaxed_in": "r²SCAN+rVV10", "starting_structure": "a calculated one from the Alexandria database"}, "ground_state": {"method": "r²SCAN+rVV10", "program": "dft", "energy_above_hull_meV_per_atom": 51, "magnetic_order": "none"}, "notes_on_the_results": {"notes": ["With spin–orbit coupling the valence top is at Γ, so the holes' masses may differ from these.", "The gap of these bands, 0.63 eV, is well under HSE06's with spin–orbit coupling, 1.07, so a light band's mass is probably too light.", "The remaining notes are on the crystal's structure and ground state.", "The crystal lies 51 meV per atom above another structure of this formula, one from the Materials Project in space group Pnma.", "At its size, the gap in r²SCAN+rVV10 is typically 20 to 40% too narrow, by our tests, and can be under half the real one."], "on_the_method": {"known_error": "These bands' gap is far from HSE06's, which our tests don't cover, and a light band's mass can then be off by a factor of two or more."}}, "run_times": {"this_property": ["r²SCAN+rVV10 single point with band energies, 5 runs (10 atoms, 96 k-points): from 8 s (bands at 320 k-points) to 23 s (bands at 284 k-points) on 16 vCPUs, summing to 68 s.", "r²SCAN+rVV10 single point with band energies, 2 runs (10 atoms, 96 k-points): 20 s (bands at 1 k-point) and 27 s (bands at 14 k-points) on 4 vCPUs (Intel Xeon).", "BoltzTraP2, band interpolation and Boltzmann transport (10 atoms, 4 bands, 589 irreducible k-points): 25 s on 4 vCPUs (Intel Xeon).", "Together these used 23 vCPU-minutes."]}}